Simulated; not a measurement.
{"formula": "Na6GaP3", "space_group": "P-1", "property": "spin–orbit splittings at the band edges", "method": {"name": "r²SCAN with spin–orbit coupling", "program": "dft", "known_error": "In our tests on 11 semiconductors with no atom heavier than tellurium, r²SCAN's split-off energies were typically 5% under the measured ones (in Carrier and Wei, arXiv:cond-mat/0403409), while its gaps are usually too narrow, and its spin splittings have had only one test against measurement (Sakano et al., arXiv:1205.3005)."}, "notes": ["The bands, and so the gap, were made self-consistent with spin–orbit coupling, with no atom moved.", "The crystal has an inversion, which with time reversal keeps every level twofold, so no band's spins are split.", "Coordinates of k are in the reciprocal axes of the conventional cell.", "The remaining notes are on the crystal's structure and ground state.", "The gap in r²SCAN is typically 20 to 30% too narrow, by our tests."], "values": {"r²SCAN_gap_without_the_coupling_eV": 1.56, "r²SCAN_gap_with_the_coupling_eV": 1.56, "valence_top_at": "near k = (0.42, −0.58, 0)", "conduction_bottom_at": "Γ", "valence_spin_splitting_meV": 0, "valence_spin_splitting_coefficient_α_eV_Å": 0, "conduction_spin_splitting_meV": 0, "conduction_spin_splitting_coefficient_α_eV_Å": 0}, "structure": {"cell": {"a": 7.894, "b": 7.956, "c": 16.793, "alpha": 94.3, "beta": 94.99, "gamma": 119.66}, "sites": [["Na", "2i", 0.0228, 0.3284, 0.0675], ["Na", "2i", 0.0432, 0.728, 0.3033], ["Na", "2i", 0.1031, 0.0809, 0.1963], ["Na", "2i", 0.1646, 0.4758, 0.4316], ["Na", "2i", 0.2102, 0.9281, 0.6975], ["Na", "2i", 0.2318, 0.2312, 0.5571], ["Na", "2i", 0.2449, 0.8724, 0.5013], ["Na", "2i", 0.2882, 0.6583, 0.8025], ["Na", "2i", 0.3103, 0.0191, 0.0582], ["Na", "2i", 0.3629, 0.7457, 0.1951], ["Na", "2i", 0.3715, 0.6261, 0.9991], ["Na", "2i", 0.4482, 0.4716, 0.3058], ["Ga", "2i", 0.29, 0.2916, 0.8742], ["Ga", "2i", 0.4529, 0.1238, 0.3745], ["P", "2i", 0.0113, 0.3178, 0.8815], ["P", "2i", 0.1544, 0.1142, 0.3798], ["P", "2i", 0.2405, 0.5944, 0.6182], ["P", "2i", 0.303, 0.0068, 0.8817], ["P", "2i", 0.4143, 0.4189, 0.1307], ["P", "2i", 0.4455, 0.8257, 0.371]], "relaxed_in": "r²SCAN", "starting_structure": "a calculated one from the Open Quantum Materials Database"}, "ground_state": {"method": "r²SCAN", "program": "dft", "energy_above_hull_meV_per_atom": 0, "magnetic_order": "none"}, "notes_on_the_results": {"notes": ["Without the coupling, neither edge is a threefold level that lies clear of the other bands, so no split-off energy is given."]}, "run_times": {"this_property": ["r²SCAN+SOC single point with band energies (40 atoms, 12 k-points, with a search for the band edges over many further k-points): 31 s on 16 vCPUs (AMD EPYC)."]}}